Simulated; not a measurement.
{"formula": "KMnPaSe4", "space_group": "P2_1/m", "property": "magnetic ground state among collinear orders", "method": {"name": "r²SCAN+rVV10", "program": "dft", "known_error": "On insulators without a U in our tests, it told rightly whether a magnet has a net moment or is an antiferromagnet in 124 of 135, missed measured ordered moments by 0.4 μB on average, and gave an order to 9 of 22 that really have none. Its competing phases and elements may have used any of our builds. Put on one zero, their energies agreed within 0.13 meV per atom in nine of ten, but about one magnetic run in fifty ended in another state."}, "notes": ["The moments are spins alone, and a site's is that within a sphere whose radius is about 0.4 of its atom's shortest bond.", "The values with spin–orbit coupling rest on a further run, with no atom moved and the spins started along c. All the others leave it out.", "Few compounds of Pa have been made, so a missing competing phase is likelier than usual.", "Without a U, the gap in r²SCAN+rVV10 of a compound with moments on an open d shell can be several times too narrow.", "With spin–orbit coupling a gap in r²SCAN+rVV10 is usually too narrow, so it needn't be nearer the real one than the gap without."], "caution": "Some of these results are doubtful; see the notes after them.", "structure": {"cell": {"a": 6.74, "b": 6.767, "c": 8.983, "beta": 109.61}, "sites": [["K", "2e", 0.2611, 0.25, 0.4493], ["Mn", "2e", 0.7294, 0.25, 0.8247], ["Pa", "2e", 0.2689, 0.25, 0.9442], ["Se", "2e", 0.9431, 0.25, 0.6559], ["Se", "2e", 0.9689, 0.25, 0.0951], ["Se", "4f", 0.4683, 0.5147, 0.7922]], "relaxed_in": "r²SCAN+rVV10", "starting_structure": "a calculated one from the Alexandria database"}, "values": {"magnetic_order": "antiferromagnetic", "kind_of_order_is_decided_in_this_method": true, "net_moment_μB_per_formula_unit": 0.0, "site_moments_μB": {"Mn": [3.96, -3.96], "Pa": [0.19, -0.19]}, "with_spin_orbit": {"sizes_of_spin_moments_μB": {"Mn": 3.96, "Pa": 0.16}}, "without_it_on_the_same_k_points": {"sizes_of_spin_moments_μB": {"Mn": 3.96, "Pa": 0.19}}, "list_of_orders": [{"order": "spins opposed in all of the Mn–Pa pairs at 3.97 Å, all of the Mn–Mn pairs at 5.19 Å and none at 6.55 Å", "energy_meV_per_magnetic_atom": -3.0}, {"order": "the ground state's order (spins opposed in all of the Mn–Pa pairs at 3.97 Å, all of the Mn–Mn pairs at 5.19 Å and all at 6.55 Å)", "energy_meV_per_magnetic_atom": -2.9}, {"order": "spins opposed in half of the Mn–Pa pairs at 3.97 Å, half of the Mn–Mn pairs at 5.19 Å and half at 6.55 Å", "energy_meV_per_magnetic_atom": -1.9}, {"order": "parallel spins (0.4 μB on Pa)", "energy_meV_per_magnetic_atom": 0}]}, "ground_state": {"method": "r²SCAN+rVV10", "program": "dft", "energy_above_hull_meV_per_atom": 60}, "notes_on_the_results": {"notes": ["By their coarse meshes of k-points, the list's energies can be several meV off.", "Spins are parallel out to 3.61 Å, and opposed in all of the Mn–Pa pairs at 3.97 Å and in all of the Pa–Pa pairs at 4.48 Å. The spins form alternating (010) layers, 3.4 Å apart.", "This is the lowest state found from 19 collinear starts. The list's distances and energies, per Mn or Pa atom, are from rougher runs with fewer k-points, on the structure relaxed from parallel spins. With the full k-points, and relaxed only where that promised a gain, this state lies 2.9 meV per Mn or Pa atom below parallel spins. Relaxing this order promised next to no gain, so its structure is the one to which the parallel start relaxed. The list leaves out further states, from −1.6 up."]}}